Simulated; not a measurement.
{"formula": "Sm3Ru2Ge4", "space_group": "C2/m", "property": "phonon-limited electrical resistivity", "method": {"name": "Harmonic phonons and their coupling to the electrons by linear response in r²SCAN, without spin–orbit coupling, and then the Boltzmann equation, whose result our own script scales to the converged plasma energy", "program": "our DFT code", "known_error": "In our tests it gave 0.35 to 1.6 times the measured resistivities of 37 compounds, and typically 0.85 times, but no crystal in those tests has 4f moments."}, "notes": ["The mesh of phonons stands for a supercell 11 Å wide. The electrons' smearing of 0.4 eV, with which the phonons were calculated, can hide a weak charge-density wave. For the sums over the Fermi surface, the phonons and their coupling were interpolated onto a much denser mesh.", "The resistivity that is given without an axis is the inverse of the conductivity's mean over directions, the mean free path is a mean too, and the plasma energy a root mean square.", "The 4f moments of Sm, which would scatter the carriers too, are left out.", "In our tests on 20 superconductors, λ in r²SCAN was typically 1.5 times the value inferred from experiment.", "The remaining notes are on the crystal's structure and ground state.", "Sm is calculated as trivalent, with its 4f electrons held in the core, so their moment and levels are left out. Its PAW file is pslibrary's, regenerated with an added f projector that was set by agreement with VASP."], "caution": "Some of these results are doubtful; see the notes after them.", "structure": {"cell": {"a": 10.961, "b": 4.334, "c": 8.266, "beta": 109.23}, "sites": [["Sm", "2a", 0, 0, 0], ["Sm", "4i", 0.38, 0, 0.3033], ["Ru", "4i", 0.3144, 0, 0.6389], ["Ge", "4i", 0.1003, 0, 0.4028], ["Ge", "4i", 0.2876, 0, 0.9195]], "relaxed_in": "r²SCAN", "starting_structure": "a calculated one from the Materials Project"}, "values": {"resistivity_300K_microohm_cm": 67, "principal_resistivity_300K_microohm_cm": [51, 57, 130], "directions_of_principal_resistivity": ["at 17° to a", "along b", "at 36° to c"], "resistivity_rise_300K_percent_per_K": 0.35, "resistivity_77K_microohm_cm": 12, "resistivity_of_8nm_wire_along_best_of_three_axes_300K_microohm_cm": 77, "current_weighted_mean_free_path_300K_nm": 3.9, "drude_lifetime_300K_fs": 9.5, "electronic_thermal_conductivity_by_wiedemann_franz_300K_W_per_m_K": 11, "plasma_energy_eV": 2.8, "principal_plasma_energy_eV": [2.0, 3.0, 3.2], "directions_of_principal_plasma_energy": ["at 35° to c", "along b", "at 16° to a"], "root_mean_square_fermi_speed_1e6_m_per_s": 0.38, "states_of_both_spins_at_fermi_level_per_eV_per_atom": 0.41, "electron_phonon_coupling_lambda": 0.42, "transport_electron_phonon_coupling": 0.44, "phonon_energy_below_which_half_of_the_transport_coupling_lies_meV": 13, "phonon_energy_below_which_half_of_the_resistivity_at_77K_lies_meV": 12}, "ground_state": {"method": "r²SCAN", "program": "our DFT code", "energy_above_hull_meV_per_atom": 19, "magnetic_order_without_4f_moments": "none"}, "notes_on_the_results": {"notes": ["In μΩ cm, the resistivity is 1207 times the transport coupling, λ_tr, over the square of the plasma energy in eV, times 0.97 for how fully 300 K excites the phonons, and times 1.00 for the rest: the current favours the states that scatter least, and the bands change within kT of the Fermi level. The rise with temperature and the value at 77 K are by Ziman's formula, which at 77 K lay 10 to 80% above the full Boltzmann equation in our tests.", "The wire is a square one along b, the best of three directions at right angles, whose walls scatter every electron diffusely. Wires in other directions may differ: in our two tests on cubic metals, they gave up to 7% more in NiAl, and about twice as much in ReO₃.", "The mean free path isn't scaled to the converged plasma energy, and its convergence with the mesh for the Fermi surface wasn't checked. With an eighth of the points on the mesh for the Fermi surface, the resistivity comes out 1% lower, and the wire's differs by 1%. The full mesh's density of states is within 3% of the converged one. The phonons' own mesh wasn't refined. The phonons were calculated directly at none of the wavevectors that would double the primitive cell, so an instability there could be missed."]}, "run_times": {"this_property": ["Our DFT code, r²SCAN single point (9 atoms, 60 k-points): 8 s on 4 vCPUs (Intel Xeon).", "Our DFT code, r²SCAN single point (9 atoms, 480 k-points): 16 s on 16 vCPUs (Intel Xeon).", "Our DFT code, r²SCAN relaxation (9 atoms, 240 k-points, 2 steps): 17 s on 16 vCPUs (Intel Xeon).", "Our DFT code, r²SCAN DFPT electron–phonon coupling with its ground state, Boltzmann resistivity and Eliashberg equations (9 atoms, 243 k-points, 9-point q-mesh, 4,608-point fine k- and q-mesh): 71 min on 60 vCPUs (Intel Xeon).", "Together these used 71 vCPU-hours."]}}